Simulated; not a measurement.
{"formula": "BaRh4Se8", "space_group": "C2/m", "property": "band gap", "method": {"name": "HSE06, without phonons or spin–orbit coupling, but for the values that name the coupling", "program": "dft", "known_error": "In our tests on 13 compounds of Ru, Rh or Os without moments, to which it gave under 2.3 eV, HSE06's gap was always wider than the measured one, by 0.35 eV on average."}, "notes": ["HSE06's band edges were sought on its k-mesh, at points where the ground state's bands lie at or near their edges, and where its own levels pointed to a narrower gap. So a place that symmetry doesn't fix is usually taken from those bands, and is only rough.", "Coordinates of k are in the reciprocal axes of the conventional cell."], "values": {"band_gap_eV": 0.93, "gap_type": "indirect", "valence_top_at": "zone-boundary point k = (1, 0, 0)", "conduction_bottom_at": "near k = (0, 0.36, 0.5)", "least_direct_gap_eV": 1.24, "least_direct_gap_at": "zone-boundary point k = (1, 0, 0)", "band_gap_with_spin_orbit_eV": 0.91}, "structure": {"cell": {"a": 16.044, "b": 3.797, "c": 11.581, "beta": 128.58}, "sites": [["Ba", "2a", 0, 0, 0], ["Rh", "4i", 0.1329, 0, 0.4637], ["Rh", "4i", 0.3342, 0, 0.1779], ["Se", "4i", 0.0477, 0, 0.7647], ["Se", "4i", 0.2979, 0, 0.9316], ["Se", "4i", 0.3347, 0, 0.6532], ["Se", "4i", 0.3957, 0, 0.4296]], "relaxed_in": "r²SCAN", "starting_structure": "a guess, made by putting other elements into another crystal's structure, and relaxing or resizing it with learned potentials"}, "ground_state": {"method": "r²SCAN", "program": "dft", "energy_above_hull_meV_per_atom": 0, "band_gap_eV": 0.56, "magnetic_order": "none"}, "notes_on_the_results": {"notes": ["The gap with spin–orbit coupling is HSE06's, less the 0.02 eV that the coupling takes from the gap in r²SCAN on this structure."]}, "run_times": {"this_property": ["HSE06 single point with band energies (13 atoms, 81 k-points, bands at 12 k-points): 57 s on 16 vCPUs (AMD EPYC).", "HSE06 single point (13 atoms, 81 k-points): 35 s on 16 vCPUs (AMD EPYC).", "r²SCAN+SOC single point with band energies (13 atoms, 60 k-points, with a search for the band edges over many further k-points): 23 s on 16 vCPUs (AMD EPYC).", "Together these used 31 vCPU-minutes.", "Of these, the runs added for a study of the band edges with spin–orbit coupling (methods run: r²SCAN+SOC) used 6.1 vCPU-minutes.", "A calculation may also rest on runs that weren't added for it."]}}